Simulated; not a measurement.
{"formula": "Lu2Si2O7", "space_group": "P-1", "property": "electric field gradients and quadrupole couplings", "method": {"name": "r²SCAN", "program": "dft", "known_error": "In our tests on 74 crystals, 83 quadrupole couplings of various elements lay typically 10% from the measured ones, and within 25% four times in five, though small ones can be far off."}, "notes": ["The gradients are for atoms at rest. Vzz is the tensor's principal value of largest size. A coupling is the size of eQVzz/h, for the isotope's tabulated quadrupole moment Q (Stone, IAEA, INDC(NDS)-0833, 2021). A site's number counts its element's sites in the structure's order.", "Spin–orbit coupling is left out, which can move the gradients at and beside Lu. In our tests it moved some heavy elements' by next to nothing, and Bi's in Bi₂Se₃ by over half.", "The remaining notes are on the crystal's structure and ground state.", "The gap in r²SCAN is typically 20 to 30% too narrow, by our tests."], "caution": "Some of these results are doubtful; see the notes after them.", "structure": {"cell": {"a": 6.533, "b": 6.555, "c": 11.895, "alpha": 94.22, "beta": 91.8, "gamma": 92.47}, "sites": [["Lu", "2i", 0.0457, 0.3269, 0.114], ["Lu", "2i", 0.1178, 0.0887, 0.3554], ["Lu", "2i", 0.3239, 0.8252, 0.111], ["Lu", "2i", 0.3678, 0.2128, 0.6355], ["Si", "2i", 0.1426, 0.6232, 0.3762], ["Si", "2i", 0.1572, 0.1484, 0.8863], ["Si", "2i", 0.3781, 0.722, 0.5936], ["Si", "2i", 0.4882, 0.6654, 0.8256], ["O", "2i", 0.0013, 0.3345, 0.9178], ["O", "2i", 0.0035, 0.9826, 0.8141], ["O", "2i", 0.0396, 0.2281, 0.5844], ["O", "2i", 0.0731, 0.4104, 0.3068], ["O", "2i", 0.2262, 0.9016, 0.6226], ["O", "2i", 0.228, 0.0816, 0.0083], ["O", "2i", 0.2797, 0.5702, 0.4881], ["O", "2i", 0.2907, 0.782, 0.3105], ["O", "2i", 0.3, 0.7047, 0.9075], ["O", "2i", 0.3496, 0.4859, 0.1238], ["O", "2i", 0.3535, 0.2114, 0.8168], ["O", "2i", 0.3881, 0.1329, 0.2145], ["O", "2i", 0.4013, 0.5615, 0.6941], ["O", "2i", 0.411, 0.1756, 0.4499]], "relaxed_in": "r²SCAN", "starting_structure": "a calculated one from the Open Quantum Materials Database"}, "values": {"sites": {"Lu1": {"Vzz_1e21_V_per_m2": -15.0, "asymmetry": 0.58, "isotope": "175Lu", "quadrupole_coupling_size_MHz": 1270, "highest_NQR_line_MHz": 263}, "Lu2": {"Vzz_1e21_V_per_m2": -23.7, "asymmetry": 0.63, "isotope": "175Lu", "quadrupole_coupling_size_MHz": 2002, "highest_NQR_line_MHz": 411}, "Lu3": {"Vzz_1e21_V_per_m2": 32.1, "asymmetry": 0.51, "isotope": "175Lu", "quadrupole_coupling_size_MHz": 2712, "highest_NQR_line_MHz": 565}, "Lu4": {"Vzz_1e21_V_per_m2": -25.0, "asymmetry": 0.8, "isotope": "175Lu", "quadrupole_coupling_size_MHz": 2111, "highest_NQR_line_MHz": 422}, "Si1": {"Vzz_1e21_V_per_m2": -2.66, "asymmetry": 0.63}, "Si2": {"Vzz_1e21_V_per_m2": 2.36, "asymmetry": 0.26}, "Si3": {"Vzz_1e21_V_per_m2": 2.19, "asymmetry": 0.57}, "Si4": {"Vzz_1e21_V_per_m2": 4.94, "asymmetry": 0.26}, "O1": {"Vzz_1e21_V_per_m2": 3.07, "asymmetry": 0.38, "Vzz_axis": "towards a neighbouring Si", "isotope": "17O", "quadrupole_coupling_size_MHz": 1.9, "highest_NQR_line_MHz": 0.554}, "O2": {"Vzz_1e21_V_per_m2": 4.73, "asymmetry": 0.74, "Vzz_axis": "towards a neighbouring Si", "isotope": "17O", "quadrupole_coupling_size_MHz": 2.93, "highest_NQR_line_MHz": 0.808}, "O3": {"Vzz_1e21_V_per_m2": 3.72, "asymmetry": 0.31, "Vzz_axis": "towards a neighbouring Si", "isotope": "17O", "quadrupole_coupling_size_MHz": 2.3, "highest_NQR_line_MHz": 0.679}, "O4": {"Vzz_1e21_V_per_m2": 5.4, "asymmetry": 0.63, "Vzz_axis": "towards a neighbouring Si", "isotope": "17O", "quadrupole_coupling_size_MHz": 3.34, "highest_NQR_line_MHz": 0.939}, "O5": {"Vzz_1e21_V_per_m2": 4.27, "asymmetry": 0.59, "Vzz_axis": "towards a neighbouring Si", "isotope": "17O", "quadrupole_coupling_size_MHz": 2.64, "highest_NQR_line_MHz": 0.748}, "O6": {"Vzz_1e21_V_per_m2": 3.43, "asymmetry": 0.35, "Vzz_axis": "towards a neighbouring Si", "isotope": "17O", "quadrupole_coupling_size_MHz": 2.13, "highest_NQR_line_MHz": 0.623}, "O7": {"Vzz_1e21_V_per_m2": 7.69, "asymmetry": 0.21, "Vzz_axis": "at 27° to its shortest bond (to Si)", "isotope": "17O", "quadrupole_coupling_size_MHz": 4.76, "highest_NQR_line_MHz": 1.41}, "O8": {"Vzz_1e21_V_per_m2": 3.68, "asymmetry": 0.35, "Vzz_axis": "towards a neighbouring Si", "isotope": "17O", "quadrupole_coupling_size_MHz": 2.28, "highest_NQR_line_MHz": 0.668}, "O9": {"Vzz_1e21_V_per_m2": 5.45, "asymmetry": 0.98, "isotope": "17O", "quadrupole_coupling_size_MHz": 3.38, "highest_NQR_line_MHz": 0.896}, "O10": {"Vzz_1e21_V_per_m2": 5.13, "asymmetry": 0.41, "Vzz_axis": "towards a neighbouring Si", "isotope": "17O", "quadrupole_coupling_size_MHz": 3.18, "highest_NQR_line_MHz": 0.925}, "O11": {"Vzz_1e21_V_per_m2": 4.35, "asymmetry": 0.85, "Vzz_axis": "towards a neighbouring Si", "isotope": "17O", "quadrupole_coupling_size_MHz": 2.69, "highest_NQR_line_MHz": 0.73}, "O12": {"Vzz_1e21_V_per_m2": 5.11, "asymmetry": 0.52, "Vzz_axis": "towards a neighbouring Si", "isotope": "17O", "quadrupole_coupling_size_MHz": 3.17, "highest_NQR_line_MHz": 0.906}, "O13": {"Vzz_1e21_V_per_m2": -6.51, "asymmetry": 0.98, "isotope": "17O", "quadrupole_coupling_size_MHz": 4.03, "highest_NQR_line_MHz": 1.07}, "O14": {"Vzz_1e21_V_per_m2": 5.21, "asymmetry": 0.44, "Vzz_axis": "towards a neighbouring Si", "isotope": "17O", "quadrupole_coupling_size_MHz": 3.23, "highest_NQR_line_MHz": 0.935}}}, "ground_state": {"method": "r²SCAN", "program": "dft", "energy_above_hull_meV_per_atom": 31, "magnetic_order": "none"}, "notes_on_the_results": {"notes": ["By Löwdin's projections, O13's p orbital along the axis of Vzz holds 1.82 electrons, and the two across it 1.66 each on average; O7's p orbital along the axis of Vzz holds 1.59 electrons, and the two across it 1.79 each on average; O9's p orbital along the axis of Vzz holds 1.62 electrons, and the two across it 1.75 each on average. These counts move charge from anions to cations, so they compare only between sites with like neighbours, and to about 0.03 electron. In our tests an imbalance of under 0.2 electron followed the gradient poorly.", "Where the asymmetry is near 1, Vzz's sign and axis say little.", "The remaining notes are on the crystal's structure and ground state.", "The crystal lies 31 meV per atom above another structure of this formula, a measured one (COD 8100597) in space group C2/m."]}, "run_times": {"this_property": ["r²SCAN single point with electric field gradients (44 atoms, 90 k-points): 41 s on 16 vCPUs (AMD EPYC).", "r²SCAN single point (44 atoms, 90 k-points): 85 s on 16 vCPUs (Intel Xeon).", "Together these used 34 vCPU-minutes."]}}